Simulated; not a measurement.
{"material": "amorphous Si₅₄Ca₃₅La₁₁ oxynitride with 17% N", "family": "silicate glasses and oxynitrides", "design": {"base": "Si", "second": "La", "second_percent": 11, "third": "Ca", "third_percent": 35, "fourth": null, "fourth_percent": 0, "nitrogen": 17}, "nominal_atomic_percent": {"Ca": 14.17, "La": 4.45, "N": 10.12, "O": 49.4, "Si": 21.86}, "method": "The learned potential PET-MAD-S 1.6 cooled 6 melts of about 100 atoms (starting temperature 3400 to 4100 K) at 75 to 89 K/ps, with its pressure corrected to DFT's, to 45% of their starting temperature, and then to 300 K in a few ps. r²SCAN+rVV10 then relaxed each glass's atoms and volume at 0 K. Springs kept the hot anions from pairing. So fast a quench leaves more disorder than a real glass has, and the composition may really crystallise or unmix. VASP then calculated the cells in r²SCAN+rVV10 at one k-point, without spin. A cell counts as relaxed if no force is over 0.15 eV/Å. A learned potential proposes how the ions follow a strain or a field, and directions in which it slides are pinned. That can leave one cell's modulus a fifth too high. The moduli are Voigt's averages, an upper bound. Neighbours are counted within 1.32 times the cation's usual distance to its three nearest anions, and their means are over the cations. The mean bond length averages each kind of bond's median. The formation energy is from the elements' crystals and molecules, whose runs had their own cutoff and k-meshes, with no correction. ε∞ and the Born charges are plain r²SCAN's. The spectrum is VASP's r²SCAN+U, with a U of 3 eV on La's 4f shell, in Dudarev's form. It is of independent electrons on a 2×2×2 mesh, with the empty bands raised by HSE06's shift from r²SCAN+U's levels. Tauc's line is fitted where α is 30,000 to 200,000 per cm, and no gap is given where it ends well below the cells' lowest transitions. The index is at 633 nm, from ε∞ in a finite field, with that spectrum's dispersion.", "check_against_measurements": {"summary": "Against measurements on dense films and bulk glasses of oxides and oxynitrides, this method's mean error, and its root-mean-square error in a change, were: density 1% low and 5% (45 cases); Young's modulus 18% low and 21% (29 cases); index 1% high and 3% (34 cases); dielectric constant κ 3% low and 37% (76 cases); Tauc gap 13% low and 23% (31 cases, and 1 with no value). Over amorphous materials of all sorts, they were 1% high and 2% for 50 bond lengths, and 1% high and 13% for 53 coordination numbers. No formation energy or thermal conductivity was compared. Those cases had no U on La, so the Tauc gap and the index with it haven't been compared with measurements.", "properties": {"density": {"bar": "met", "least_change_taken_as_resolved": "12%"}, "Young's modulus": {"bar": "missed, with an error in a change of 21% (23% among films), against a bar of 11% and 64% for predicting no change", "least_change_taken_as_resolved": "26%"}, "refractive index": {"bar": "missed, with an error in a change of 4.1% among films, against a bar of 3.5% and 19% for predicting no change", "least_change_taken_as_resolved": "7%"}, "dielectric constant κ": {"bar": "missed, with an error in a change of 37% (45% among films), against a bar of 15% and 90% for predicting no change", "least_change_taken_as_resolved": "45%"}, "Tauc gap": {"bar": "missed, with an error in a change of 23%, against a bar of 9% and 39% for predicting no change", "least_change_taken_as_resolved": "26%"}, "mean bond length": {"bar": "missed, with an error in a change of 2.7% among films, against a bar of 2% and 22% for predicting no change", "least_change_taken_as_resolved": "4%"}, "mean coordination number": {"bar": "missed, with an error in a change of 13% (15% among films), against a bar of 10% and 69% for predicting no change", "least_change_taken_as_resolved": "17%"}}}, "density_g_per_cm3": {"mean": 3.376, "standard_error": 0.046, "cells": 6}, "youngs_modulus_gpa": {"mean": 92.064, "standard_error": 4.947, "cells": 6}, "refractive_index": {"mean": 1.768, "standard_error": 0.01, "cells": 4}, "static_dielectric_constant": {"mean": 10.855, "standard_error": 0.611, "cells": 4}, "tauc_gap_ev": {"mean": 5.266, "standard_error": 0.081, "cells": 4}, "mean_coordination": {"mean": 5.144, "standard_error": 0.074, "cells": 6}, "mean_bond_length_angstrom": {"mean": 2.121, "standard_error": 0.009, "cells": 6}, "formation_energy_ev_per_atom": {"mean": -2.908, "standard_error": 0.01, "cells": 6}, "reuss_lower_bound_on_youngs_modulus_gpa": 84.436, "neighbours": {"Ca": {"N": {"number": 0.847, "median_distance_angstrom": 2.544}, "O": {"number": 5.424, "median_distance_angstrom": 2.41}}, "La": {"N": {"number": 0.889, "median_distance_angstrom": 2.618}, "O": {"number": 6.259, "median_distance_angstrom": 2.516}}, "N": {"Ca": {"number": 1.18, "median_distance_angstrom": 2.544}, "La": {"number": 0.393, "median_distance_angstrom": 2.618}, "Si": {"number": 2.23, "median_distance_angstrom": 1.705}}, "O": {"Ca": {"number": 1.557, "median_distance_angstrom": 2.41}, "La": {"number": 0.571, "median_distance_angstrom": 2.516}, "Si": {"number": 1.311, "median_distance_angstrom": 1.642}}, "Si": {"N": {"number": 1.038, "median_distance_angstrom": 1.705}, "O": {"number": 2.962, "median_distance_angstrom": 1.642}}}, "spectrum": {"note": "Near and below the gap it includes the defect states that so fast a quench leaves.", "photon_energy_ev": [4.3, 4.8, 5.3, 5.8, 6.3, 6.8, 7.3, 7.8, 8.3], "epsilon_2": [0.002, 0.011, 0.048, 0.151, 0.338, 0.7, 1.205, 1.737, 2.343]}, "notes_on_the_results": {"remarks": ["HSE06's highest filled and lowest empty levels at Γ, which may be a defect's, lie 4.31, 4.26, 4.71, 4.93 eV apart in the cells. It puts the six levels on each side of the gap 1.02 eV further apart, on average, than r²SCAN+U does.", "Tauc's line is fitted to the cells' mean r²SCAN+U spectrum of independent electrons, raised by that much, where α is 30,000 to 200,000 cm⁻¹. α first reaches 10,000 cm⁻¹ at 5.50 eV and 100,000 cm⁻¹ at 6.70 eV.", "The cells' own indices are 1.769, 1.758, 1.796, 1.749, and those cells' mean density is 3.377 g/cm³."]}, "run_times": ["melt and quench on the learned potential PET-MAD-S 1.6 (with VASP's single points, to correct its pressure), 6 runs (99 to 103 atoms): 5,817 to 8,461 s each on 4 vCPUs (AMD EPYC).", "r²SCAN+rVV10 relaxation in VASP, 6 runs (99 to 103 atoms): 422 to 1,008 s each on 16 vCPUs (AMD EPYC, Intel Xeon).", "r²SCAN response to a field in VASP, 4 runs (99 to 103 atoms): 1,550 to 8,578 s each on 16 vCPUs (AMD EPYC).", "r²SCAN+rVV10 force constants in VASP, 4 runs (99 to 103 atoms): 623 to 861 s each on 16 vCPUs (AMD EPYC).", "r²SCAN+rVV10 elastic constants in VASP, 6 runs (99 to 103 atoms): 791 to 1,495 s each on 16 vCPUs (AMD EPYC).", "HSE06 levels in VASP, 4 runs (99 to 103 atoms): 143 to 233 s each on 16 vCPUs (AMD EPYC).", "r²SCAN+U levels in VASP, 4 runs (99 to 103 atoms): 175 to 256 s each on 4 vCPUs (AMD EPYC, Intel Xeon).", "r²SCAN+U optical spectrum in VASP, 4 runs (99 to 103 atoms): 595 to 948 s each on 16 vCPUs (AMD EPYC)."]}